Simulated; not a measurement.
{"formula": "Sc4CuAg3", "space_group": "P4/mmm", "property": "orbital make-up of the electronic states", "method": {"name": "r²SCAN, with Löwdin's projections of the states", "program": "our DFT code", "known_error": "In our tests on 61 crystals, our DFT code and VASP agreed within 0.05 eV on a centre and 1 point on a share nine times in ten, but another choice of orbitals often changes a share by 10 to 60% of itself, and typically moves a centre by 0.1 eV, or by 0.3 for an early metal's d and 0.7 for a metal's p."}, "notes": ["Our DFT code projects the states on free atoms' orbitals, made orthogonal by Löwdin's method, and our own script averages over energy, so counts and shares are approximate.", "A shell's centre is the mean energy of the middle 80% of its filled states, over all its element's atoms, and its marks are the means around their 10% and 90% points. Its count includes its share of the bonds, so a formally empty shell has one too.", "Energies are from the Fermi level, and states are counted down to −12 eV, or −17 for Sc 3d. A shell may have gaps between its marks, so its centre is a mean and needn't be a level. Weight in a distant band can pull a mark far out, and the centre too.", "Densities of states are of both spins, and are converged to about 5%, except beside narrow peaks and in dips. Those at the Fermi level are averaged over about 0.1 eV, so beside a steep edge they take in its tail.", "The rest of the states lies in shells that aren't named, such as most elements' outer s, or in no orbital, as between the atoms. Most metals' empty p shells aren't projected on, so their neighbours' counts and shares take in part of that weight.", "The d shell of Sc is wide enough to take in part of the neighbours' states, so its weight in the filled states and at the Fermi level can be too high."], "structure": {"cell": {"a": 3.355, "c": 13.633}, "sites": [["Sc", "2g", 0, 0, 0.1143], ["Sc", "2g", 0, 0, 0.3719], ["Cu", "1c", 0.5, 0.5, 0], ["Ag", "1d", 0.5, 0.5, 0.5], ["Ag", "2h", 0.5, 0.5, 0.2437]], "relaxed_in": "r²SCAN", "starting_structure": "a calculated one from the Alexandria database"}, "values": {"filled_shells": {"Sc 3d": {"electrons_per_atom": 1.9, "centre_eV": -1.76, "lower_mark_eV": -5.1, "upper_mark_eV": -0.2}, "Cu 3d": {"electrons_per_atom": 9.7, "centre_eV": -3.27, "lower_mark_eV": -3.7, "upper_mark_eV": -2.7}, "Ag 4d": {"electrons_per_atom": 9.7, "centre_eV": -5.39, "lower_mark_eV": -5.9, "upper_mark_eV": -4.7}}, "states_at_the_fermi_level_per_eV_per_atom": 0.67, "mean_states_per_eV_per_atom_in_ranges_from_the_fermi_level": {"−1.5 to 0 eV": 0.59, "−0.3 to 0 eV": 0.67, "0 to 0.3 eV": 0.74, "0 to 1.5 eV": 1.07}, "shares_at_the_fermi_level_percent": {"Sc 3d": 64, "Ag 4d": 3, "Cu 3d": 2, "the rest": 30}, "states_at_the_fermi_level_per_eV_per_atom_of_its_element": {"Sc 3d": 0.87, "Cu 3d": 0.11, "Ag 4d": 0.062}}, "ground_state": {"method": "r²SCAN", "program": "our DFT code", "energy_above_hull_meV_per_atom": 4, "magnetic_order": "none"}, "notes_on_the_results": {"notes": ["Within 1.5 eV of the Fermi level the density of states, per eV and atom and averaged over about 0.1 eV, is highest (2.08) at +0.60 eV. It stays above half of that from +0.33 to +0.72 eV. Within 1.5 eV of the Fermi level it is lowest (0.27) at the lower end of that range."]}, "run_times": {"this_property": ["Our DFT code, r²SCAN single point with density of states (8 atoms, 363 k-points, 2,000-point k-mesh for the density of states): 15 s on 16 vCPUs (AMD EPYC)."]}}